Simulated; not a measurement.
{"formula": "Ag2ZnGeS4", "space_group": "I-4", "property": "point defect", "of": {"defect": "Ag vacancy", "site": ["Ag", "2c", 0, 0.5, 0.25]}, "method": {"name": "HSE06 supercell at one k-point, with the atoms held where r²SCAN left them after a search in PBEsol, and corrected for its size", "program": "VASP 6.6.1, with our DFT code for the band gap and the permittivities, and pydefect 0.10.1 for the correction", "known_error": "This sort of defect wasn't checked systematically, but donors' levels deeper than 0.1 eV were 0.3 eV from measured ones on average, and anion vacancies' 0.5 eV."}, "notes": ["Charges from +1 to −1 were calculated, in a supercell of 48 atoms whose images lie 10.5 Å apart. There, at one mean-value k-point, away from Γ, VASP relaxed nine defect structures with PBEsol, and then, with r²SCAN, the best at each charge that the defect held. A relaxation stops, often at its first step in the second functional, once it is predicted to gain under 4 meV more in the first or 8 meV in the second, and that gain is counted. One that runs out of steps may have up to 50 meV left. The size correction (after Kumagai and Oba) uses a static permittivity of 9.1 to 9.2 by axis. Of two sites it is on the one that is lowest at a charge of −1, by 0.09 eV in PBEsol. Its other charges were started only there, and on another site its levels may differ.", "Only the nearest neighbours are listed, so longer bonds may be left out.", "The remaining notes are on the crystal's structure and ground state.", "r²SCAN puts Cu's and Ag's filled d levels too high, so such a compound's gap is typically 0.6 to 1.1 eV too narrow, and can close."], "caution": "Some of these results are doubtful; see the notes after them.", "values": {"host_band_gap_eV": 2.16, "stable_charges": [1, 0, -1], "transition_levels": [{"charges": "+1/0", "above_valence_band_eV": 0.05, "below_conduction_band_eV": 2.11}, {"charges": "0/-1", "above_valence_band_eV": 0.12, "below_conduction_band_eV": 2.04, "kind": "shallow acceptor"}]}, "structure": {"cell": {"a": 5.743, "c": 10.414}, "sites": [["Ag", "2a", 0, 0, 0], ["Ag", "2c", 0, 0.5, 0.25], ["Zn", "2b", 0, 0, 0.5], ["Ge", "2d", 0, 0.5, 0.75], ["S", "8g", 0.2101, 0.2598, 0.6275]], "relaxed_in": "r²SCAN", "starting_structure": "a calculated one from the Materials Project"}, "ground_state": {"method": "r²SCAN", "program": "our DFT code", "energy_above_hull_meV_per_atom": 0, "magnetic_order": "none"}, "notes_on_the_results": {"notes": ["VASP then ran HSE06 on three of the defect's structures and on the perfect cell, with the atoms held. Those are the states that were stable in r²SCAN or might become so, and the hybrid hasn't tested any other charge. The valence-band top is the perfect cell's highest level, moved by r²SCAN's step from its k-point to the true top, and the gap of 2.2 eV is HSE06's by our DFT code.", "As the Fermi level rises through the gap, the defect's charge goes from +1 to 0, then −1. (+1/0) lies 0.05 eV above the valence-band top and 2.11 eV below the conduction-band bottom. (0/−1) is shallow: no deeper state of its hole was found, and a hydrogen-like model with a calculated band mass of 0.72 free-electron masses binds it by roughly 0.12 eV.", "Counting from the valence-band top, the study from r²SCAN's energies, in the same gap, has (0/−1) shallow, about 0.12 eV from the valence-band top by a hydrogen-like model.", "At a charge of −1, its 4 nearest S (at first 2.57 Å away) move about 0.1 Å inwards. At a charge of +1, one S atom nearby moves 1.1 Å, and then has 1 S at 2.08 Å and 1 Ge at 2.39 Å, while one other S atom moves 0.9 Å.", "In HSE06 some of the charge is in a band at a charge of 0, so that state is left out.", "These further numbers aren't settled. A state at a charge of 0 isn't counted, since some of the charge is in a band. If it is counted, then by HSE06's own states, at +1, 0 and −1, (+1/0) lies 0.06 eV above the valence-band top, and (0/−1) lies 0.11 eV above the valence-band top. The energy of so spread a hole depends on the cell. At its one k-point, the perfect crystal's highest filled level lies 0.15 eV below the valence-band top, and the hole gains up to 0.13 eV by exchange with itself.", "A shallow level's depth isn't the hybrid's own, since the model takes its mass and permittivity from the study in r²SCAN. The level (+1/0) lies so near the valence-band top that the charge +1 may not be stable."]}, "run_times": {"this_property": ["Our DFT code, r²SCAN single point (8 atoms, 4×4×4 k-mesh): 9 s on 4 vCPUs (Intel Xeon Platinum 8375C).", "Our DFT code, HSE06 single point with band energies (8 atoms, 5×5×5 k-mesh, bands at 2 k-points): 73 s on 16 vCPUs (AMD EPYC).", "Our DFT code, r²SCAN single point with band energies (8 atoms, 5×5×5 k-mesh, bands at 4 k-points): 8 s on 4 vCPUs (AMD EPYC).", "Our DFT code, r²SCAN DFPT Γ-point phonons, permittivity and Born charges with their ground state (8 atoms, 128 k-points, further k-points of its own for the field's response): 2.9 min on 4 vCPUs (Intel Xeon Platinum 8375C).", "pydefect, finite-size charge corrections, 12 runs: 2 to 3 s each on 4 vCPUs, summing to 27 s.", "Its runs, timed or not, include those on the perfect crystal, and the semilocal search for the defect's structures."]}}